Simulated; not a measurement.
{"formula": "In6MoO12", "space_group": "R-3", "property": "effective masses", "method": {"name": "r²SCAN without spin–orbit coupling or phonons, as the bare bands' conductivity masses, averaged over each edge's carriers at 300 K", "program": "The DFT code and BoltzTraP2 26.3.1"}, "notes": ["A carrier's mass is the harmonic mean over directions.", "The distance to the next band is the least at one k-point, among the states within 0.1 eV of the edge.", "Coordinates of k are in the reciprocal axes of the conventional cell.", "The remaining notes are on the crystal's structure and ground state.", "The gap in r²SCAN is typically 20 to 30% too narrow, by our tests."], "caution": "Some of these results are doubtful; see the notes after them.", "structure": {"cell": {"a": 9.508, "c": 8.95}, "sites": [["In", "18f", 0.0336, 0.2497, 0.6444], ["Mo", "3a", 0, 0, 0], ["O", "18f", 0.0171, 0.1768, 0.8814], ["O", "18f", 0.0195, 0.2187, 0.3946]], "relaxed_in": "r²SCAN", "starting_structure": "a calculated one from the Alexandria database"}, "values": {"electron_mass_mₑ": 4.6, "electron_masses_by_direction_mₑ": {"in the ab plane": 5.4, "along c": 3.5}, "electron_density_of_states_mass_mₑ": 7.5, "effective_density_of_conduction_states_at_300_K_per_cm3": 5.2e+20, "conduction_bottom_at": "zone-boundary point k = (0.5, 0.5, 0)", "distance_to_the_next_conduction_band_eV": 0.08, "hole_mass_mₑ": 6.9, "hole_masses_by_direction_mₑ": {"in the ab plane": 7.6, "along c": 5.8}, "hole_density_of_states_mass_mₑ": 10, "effective_density_of_valence_states_at_300_K_per_cm3": 8.3e+20, "valence_top_at": "zone-boundary point k = (0, 1, 0.5)", "distance_to_the_next_valence_band_eV": 0.01}, "ground_state": {"method": "r²SCAN", "program": "dft", "energy_above_hull_meV_per_atom": 32, "magnetic_order": "none"}, "notes_on_the_results": {"on_the_method": {"known_error": "We have no test on bands as narrow as its electrons' and holes', whose masses depend strongly on the functional, and whose real carriers often hop as small polarons."}}, "run_times": {"this_property": ["r²SCAN single point with band energies, 5 runs (19 atoms, 54 k-points): from 6 s (bands at 46 k-points) to 26 s (bands at 320 k-points) on 16 vCPUs (AMD EPYC), summing to 89 s.", "r²SCAN single point with band energies, 2 runs (19 atoms, 54 k-points): 6 s (bands at 1 k-point) and 9 s (bands at 15 k-points) on 4 vCPUs (AMD EPYC).", "BoltzTraP2, band interpolation and Boltzmann transport (19 atoms, 11 bands, 407 irreducible k-points): 32 s on 4 vCPUs (AMD EPYC).", "Together these used 27 vCPU-minutes."]}}